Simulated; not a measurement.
{"formula": "Ba2Cr2OSe2F2", "space_group": "I4/mmm", "property": "relaxed structure and formation energy", "method": {"name": "r²SCAN", "program": "dft", "known_error": "On oxides and halides in our tests, it missed measured formation enthalpies by 0.07 eV per atom and volumes by 1% on average. Its competing phases and elements may have used one too. Put on one zero, their energies agreed within 0.13 meV per atom in nine of ten, but about one magnetic run in fifty ended in another state."}, "notes": ["A learned potential took the relaxation's first steps, and DFT finished it. No distortion of lower symmetry was looked for, except any that an order of spins or orbitals brings, so the crystal may be unstable against one.", "The hull is built from a list of measured and predicted phases of these elements, in the same method. Most of those were relaxed by a learned potential and then loosely by DFT, which in a few left the potential's cell as it was.", "In our tests the cohesive energies of 22 transition metals missed by 0.4 eV per atom on average, and a compound carries its elements' errors in proportion.", "Our list of phases has no other structure of this formula, so none was compared.", "Without a U, r²SCAN can turn an insulating oxide or halide with moments into a metal.", "r²SCAN can give a metal moments that are too large, or that the real one lacks, and can choose the wrong order.", "r²SCAN puts the magnetic metals Cr, Fe and Co too low in energy beside many of their compounds, so this crystal's energy above the hull may be too high."], "caution": "Some of these results are doubtful; see the notes after them.", "structure": {"cell": {"a": 4.17, "c": 20.024}, "sites": [["Ba", "4e", 0, 0, 0.1705], ["Cr", "4c", 0, 0.5, 0], ["O", "2a", 0, 0, 0], ["Se", "4e", 0, 0, 0.4099], ["F", "4d", 0, 0.5, 0.25]], "relaxed_in": "r²SCAN", "before_relaxation": {"source": "a calculated one from the Open Quantum Materials Database", "space_group": "I4/mmm", "cell": {"a": 4.243, "c": 19.588}, "sites": [["Ba", "4e", 0, 0, 0.1703], ["Cr", "4c", 0, 0.5, 0], ["O", "2a", 0, 0, 0], ["Se", "4e", 0, 0, 0.4066], ["F", "4d", 0, 0.5, 0.25]]}}, "values": {"formation_energy_eV_per_atom": -2.485, "energy_above_hull_meV_per_atom": 52, "cohesive_energy_eV_per_atom": 4.78, "band_gap_eV": 0.0, "states_at_fermi_level_per_eV_per_atom": 0.08, "unenhanced_sommerfeld_coefficient_mJ_per_K2_per_mol_of_atoms": 0.19, "density_g_per_cm3": 5.63, "volume_Å3_per_atom": 19.35, "magnetic_order": "antiferromagnetic", "kind_of_order_is_decided_in_this_method": true, "net_moment_μB_per_formula_unit": 0.0, "dimensions_of_bonding": 3, "is_polar": false, "nearest_neighbours_Å": {"Cr–O": 2.09, "Ba–F": 2.62, "Cr–Se": 2.76}, "neighbours": {"Ba": "4 F at 2.62 Å, 4 Se at 3.36 Å and 1 O at 3.41 Å", "Cr": "2 O at 2.09 Å (180° apart), 4 Se at 2.76 Å and 4 Cr at 2.95 Å [CrO₂Se₄ octahedron, angles 82 to 98°]", "O": "4 Cr at 2.09 Å and 2 Ba at 3.41 Å", "Se": "4 Cr at 2.76 Å and 4 Ba at 3.36 Å", "F": "4 Ba at 2.62 Å"}, "lowest_mixture_of_other_formulas": [{"formula": "BaF2", "space_group": "Fm-3m", "share_of_atoms": 0.333, "formation_energy_eV_per_atom": -4.183, "structure_is_from": "the Materials Project"}, {"formula": "BaSe", "space_group": "Fm-3m", "share_of_atoms": 0.222, "formation_energy_eV_per_atom": -2.389, "structure_is_from": "the Materials Project"}, {"formula": "Cr3Se4", "space_group": "C2/m", "share_of_atoms": 0.194, "formation_energy_eV_per_atom": -0.826, "structure_is_from": "the Materials Project"}, {"formula": "Cr2O3", "space_group": "R-3c", "share_of_atoms": 0.185, "formation_energy_eV_per_atom": -2.435, "structure_is_from": "the Materials Project"}, {"formula": "Cr", "share_of_atoms": 0.065}], "energy_above_that_mixture_meV_per_atom": 52}, "notes_on_the_results": {"notes": ["The states at the Fermi level are averaged over about 0.1 eV. Its bands overlap so little that this average may be what gives it most of them, so they and the Sommerfeld coefficient are only rough.", "Through its 1 O, 4 Se and 4 F, Ba shares faces with 4 Ba and 4 Cr, edges with 4 Ba, and corners with 5 Ba and 8 Cr. Through its 2 O and 4 Se, Cr shares faces with 4 Ba and 4 Cr, edges with 2 Cr, and corners with 8 Ba and 2 Cr (Cr–O–Cr 180°).", "The formation energy is relative to bcc Ba, antiferromagnetic bcc Cr, O₂ molecules, trigonal Se and F₂ molecules.", "Any gap is under 0.05 eV, as the valence and conduction bands touch or nearly do. They are at most 0.01 eV apart."]}, "run_times": {"relaxation_and_ground_state": ["The learned potential PET-OMat, first guess at the structure, which DFT may not use (9 atoms): 11 s on 4 vCPUs (Intel Xeon).", "r²SCAN single point, 5 runs (9 atoms, spin-polarised): from 18 s (243 k-points, light settings) to 28 s (256 k-points, light settings) on 4 vCPUs (AMD EPYC), summing to 1.8 min.", "r²SCAN single point, 9 runs (spin-polarised): from 9 s (18 atoms, 128 k-points, light settings) to 36 s (36 atoms, 98 k-points, light settings) on 16 vCPUs (AMD EPYC), summing to 2.8 min.", "r²SCAN relaxation, 5 runs (spin-polarised): from 16 s (9 atoms, 243 k-points, 6 steps) to 40 s (36 atoms, 32 k-points, 5 steps) on 16 vCPUs (AMD EPYC), summing to 2.3 min.", "r²SCAN single point with band energies, 3 runs (9 atoms, 576 k-points, spin-polarised): from 17 s (bands at 5 k-points) to 42 s (bands at 711 k-points) on 16 vCPUs (AMD EPYC), summing to 83 s.", "Together these used 1.9 vCPU-hours."]}}